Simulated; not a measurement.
{"material": "amorphous In₀.₇Lu₀.₃O₀.₉₁N₀.₃₉ on GaN", "family": "amorphous insulators on GaN and silicon carbide", "design": {"channel": "GaN", "host": "In", "guest": "Lu", "share": 0.3, "nitrogen": 0.3}, "what": "one cell of amorphous In₀.₇Lu₀.₃O₀.₉₁N₀.₃₉", "formula": "In35Lu15N20O45", "method": "Quenched from the melt with the learned potential PET-MAD, which also gave the vibrations, and relaxed with its cell in r²SCAN (our DFT code). The gap with vibrations is from one snapshot, so its difference from the gap at rest is noisy. A gap is at Γ. It passes over one filled level for every 20 anions, and up to as many empty ones that are spread over fewer than ten atoms. The optical permittivity is from r²SCAN in VASP.", "check_against_measurements": {"summary": "Barriers for holes were compared with 18 photoemission values from three groups, mostly of simple oxides on GaN. A change of insulator within one group's values was 0.63 eV off, against 1.03 eV for predicting no change, but among the metal oxides alone it was hardly better than predicting no change. Barriers for electrons failed the same check (1.6 eV off, no better than no change), and oxynitrides, the interface's own dipole and the other properties are unchecked.", "properties": {"barrier for holes": {"bar": "missed, with an error in a change of 0.63 eV, where 0.5 was allowed and predicting no change gives 1.03", "least_change_taken_as_resolved": "0.65 eV"}}, "failed": {"barrier for electrons": "an error in a change of 1.63 eV, against a bar of 0.50 and 1.60 for predicting no change"}}, "known_limit": "Against 12 measured cases on GaN and SiC, ten of this method's conduction edges were within about 0.8 eV, as often high as low. MgO's was about 3 eV too low, and that of an oxide of Al and Ti 1.5 eV too high. So a change in the barrier for electrons between insulators was no better than predicting none.", "caveats": ["By our own rule, a cell is partly crystallised if its cations' strongest Bragg peak is over half a perfect crystal's. Glassy ones have 0.15 to 0.4 of it, and some lie between.", "The hybrid's gaps of these glasses can miss those of real films by about 2 eV either way. Silica's is 9.9 eV against a measured 8.9 (Afanas'ev and Stesmans, 2000), and MgO's barriers on GaN are 2.3 eV for holes and 0.1 for electrons, against a measured 1.2 and 2.8 (Supardan and colleagues, 2019)."], "quench_ps": 14.4, "partly_crystallised": false, "density_g_cm3": 7.401, "optical_permittivity_zz": 5.374, "gap_ev": {"r2scan": 1.084, "hse06": 1.819, "dielectric_dependent_pbe0": 2.063, "dielectric_dependent_pbe0_with_vibrations": 1.965}, "cations": {"In": {"anions_around": 4.686, "median_bond_angstrom": 2.161}, "Lu": {"anions_around": 6.0, "median_bond_angstrom": 2.257}}, "largest_force_left_ev_angstrom": 0.032, "structure_from_learned_potential": {"lattice_angstrom": [[11.951, 0.0, 0.0], [0.0, 11.951, 0.0], [0.0, 0.0, 11.951]], "sites_fractional": [["O", 0.4506, 0.6289, 0.2501], ["O", 0.9241, 0.2534, 0.6441], ["O", 0.4018, 0.1289, 0.6395], ["N", 0.8776, 0.0649, 0.8026], ["In", 0.3225, 0.7445, 0.2074], ["O", 0.5377, 0.6327, 0.7161], ["O", 0.2459, 0.9984, 0.7698], ["In", 0.2069, 0.2753, 0.9605], ["In", 0.7167, 0.1153, 0.8723], ["In", 0.3657, 0.6779, 0.6885], ["N", 0.7495, 0.5482, 0.6218], ["In", 0.8279, 0.624, 0.7615], ["In", 0.2253, 0.1419, 0.6742], ["Lu", 0.1055, 0.6333, 0.7452], ["In", 0.417, 0.8753, 0.464], ["O", 0.9859, 0.2662, 0.9617], ["In", 0.84, 0.8813, 0.8344], ["Lu", 0.848, 0.9064, 0.1272], ["In", 0.6565, 0.8748, 0.3356], ["In", 0.1516, 0.1964, 0.2618], ["O", 0.6065, 0.3682, 0.7839], ["N", 0.5273, 0.3708, 0.2021], ["O", 0.9964, 0.4081, 0.4656], ["O", 0.7309, 0.959, 0.9671], ["In", 0.2372, 0.4123, 0.6688], ["In", 0.9969, 0.1912, 0.8008], ["O", 0.4186, 0.797, 0.802], ["N", 0.2334, 0.6971, 0.0689], ["O", 0.3805, 0.8824, 0.2839], ["N", 0.6667, 0.5712, 0.0253], ["O", 0.1714, 0.5541, 0.5701], ["In", 0.4286, 0.0566, 0.2874], ["O", 0.452, 0.9805, 0.9268], ["Lu", 0.1433, 0.4925, 0.3994], ["Lu", 0.5927, 0.0871, 0.5524], ["O", 0.9578, 0.7434, 0.7882], ["In", 0.5729, 0.4749, 0.646], ["In", 0.0361, 0.7333, 0.2765], ["N", 0.1941, 0.1616, 0.0911], ["O", 0.4494, 0.5468, 0.9679], ["O", 0.0135, 0.5578, 0.2751], ["N", 0.0224, 0.7895, 0.4457], ["O", 0.5289, 0.9118, 0.6204], ["N", 0.4136, 0.3812, 0.6374], ["In", 0.8128, 0.5851, 0.119], ["Lu", 0.643, 0.7802, 0.6429], ["O", 0.9835, 0.5018, 0.7213], ["Lu", 0.3214, 0.8286, 0.9532], ["N", 0.6957, 0.7527, 0.4596], ["N", 0.3785, 0.7073, 0.5147], ["Lu", 0.2757, 0.5517, 0.9678], ["Lu", 0.0894, 0.0023, 0.0875], ["In", 0.0404, 0.2384, 0.5078], ["Lu", 0.106, 0.8973, 0.7418], ["O", 0.1847, 0.7691, 0.6592], ["Lu", 0.556, 0.6788, 0.9032], ["O", 0.2451, 0.921, 0.4766], ["O", 0.9072, 0.426, 0.1115], ["N", 0.3226, 0.1967, 0.3227], ["O", 0.0962, 0.3631, 0.2641], ["In", 0.063, 0.7318, 0.9995], ["In", 0.1957, 0.7389, 0.4912], ["O", 0.8309, 0.9327, 0.3256], ["In", 0.8752, 0.4199, 0.5981], ["O", 0.2528, 0.9497, 0.052], ["O", 0.4822, 0.7774, 0.0316], ["N", 0.1515, 0.2852, 0.7924], ["O", 0.2533, 0.4114, 0.0827], ["N", 0.0199, 0.1343, 0.3686], ["N", 0.0774, 0.5523, 0.9593], ["O", 0.2038, 0.6642, 0.33], ["Lu", 0.0891, 0.9638, 0.4162], ["O", 0.167, 0.7784, 0.8639], ["In", 0.6108, 0.2251, 0.1333], ["In", 0.3546, 0.3439, 0.2213], ["In", 0.6769, 0.4158, 0.933], ["In", 0.5305, 0.5354, 0.1293], ["N", 0.7131, 0.2488, 0.9884], ["O", 0.374, 0.225, 0.9078], ["In", 0.8442, 0.11, 0.3299], ["In", 0.8654, 0.2395, 0.0873], ["O", 0.9206, 0.7264, 0.1317], ["In", 0.571, 0.9275, 0.0534], ["O", 0.0714, 0.9059, 0.2344], ["In", 0.4199, 0.5739, 0.4109], ["O", 0.05, 0.0288, 0.6057], ["O", 0.567, 0.491, 0.4559], ["O", 0.8203, 0.4944, 0.8763], ["In", 0.8671, 0.0543, 0.624], ["Lu", 0.897, 0.4059, 0.3068], ["O", 0.3182, 0.4347, 0.376], ["In", 0.3591, 0.0922, 0.0305], ["O", 0.7648, 0.5307, 0.2789], ["N", 0.7667, 0.2506, 0.2475], ["Lu", 0.6346, 0.3423, 0.3637], ["O", 0.7639, 0.1081, 0.4961], ["O", 0.9799, 0.8927, 0.9829], ["Lu", 0.4338, 0.9808, 0.7542], ["O", 0.6819, 0.853, 0.1673], ["In", 0.7218, 0.5807, 0.4421], ["O", 0.7804, 0.3925, 0.4481], ["O", 0.7105, 0.7498, 0.8209], ["O", 0.5894, 0.112, 0.7516], ["In", 0.4699, 0.2576, 0.7622], ["In", 0.8601, 0.8193, 0.4937], ["In", 0.372, 0.2756, 0.4867], ["N", 0.7999, 0.8876, 0.6477], ["N", 0.5091, 0.0812, 0.1315], ["O", 0.2675, 0.5586, 0.7839], ["Lu", 0.9764, 0.4293, 0.8859], ["O", 0.916, 0.0748, 0.1342], ["N", 0.2038, 0.2711, 0.5547], ["N", 0.5426, 0.9897, 0.4042], ["O", 0.5433, 0.2338, 0.4628], ["In", 0.0818, 0.4778, 0.128]]}, "structure_after_r2scan": {"lattice_angstrom": [[11.879, 0.082, -0.023], [0.082, 12.019, 0.134], [-0.023, 0.134, 12.014]], "sites_fractional": [["O", 0.4461, 0.622, 0.2467], ["O", 0.9288, 0.2488, 0.6456], ["O", 0.411, 0.1325, 0.6401], ["N", 0.8815, 0.0612, 0.8048], ["In", 0.3222, 0.7446, 0.2042], ["O", 0.539, 0.6315, 0.7169], ["O", 0.2481, 0.005, 0.7678], ["In", 0.1962, 0.2807, 0.9705], ["In", 0.7215, 0.1121, 0.8793], ["In", 0.3672, 0.682, 0.6857], ["N", 0.7525, 0.5453, 0.6189], ["In", 0.8274, 0.621, 0.758], ["In", 0.2486, 0.1729, 0.7211], ["Lu", 0.1051, 0.6419, 0.7397], ["In", 0.4175, 0.8728, 0.458], ["O", 0.9783, 0.2683, 0.9634], ["In", 0.8387, 0.8777, 0.8332], ["Lu", 0.8461, 0.9068, 0.1279], ["In", 0.6573, 0.8788, 0.3385], ["In", 0.1503, 0.1962, 0.2611], ["O", 0.6148, 0.3685, 0.7837], ["N", 0.5263, 0.3694, 0.2039], ["O", 0.004, 0.401, 0.4681], ["O", 0.7309, 0.9539, 0.9692], ["In", 0.2434, 0.4238, 0.6652], ["In", 0.9933, 0.1924, 0.8068], ["O", 0.4191, 0.7976, 0.7996], ["N", 0.2356, 0.6982, 0.0653], ["O", 0.3897, 0.8793, 0.275], ["N", 0.6688, 0.5669, 0.0251], ["O", 0.1737, 0.5599, 0.5651], ["In", 0.425, 0.0571, 0.2841], ["O", 0.4527, 0.9786, 0.9263], ["Lu", 0.1429, 0.4942, 0.3981], ["Lu", 0.5924, 0.0847, 0.5502], ["O", 0.9537, 0.7426, 0.7843], ["In", 0.5767, 0.4771, 0.645], ["In", 0.0292, 0.7326, 0.2786], ["N", 0.1933, 0.159, 0.093], ["O", 0.4496, 0.545, 0.9664], ["O", 0.0099, 0.5571, 0.2774], ["N", 0.019, 0.7839, 0.4464], ["O", 0.5247, 0.9116, 0.6172], ["N", 0.4192, 0.383, 0.6363], ["In", 0.8122, 0.584, 0.1232], ["Lu", 0.6396, 0.7803, 0.642], ["O", 0.9873, 0.5078, 0.7157], ["Lu", 0.3189, 0.8278, 0.9483], ["N", 0.6954, 0.7543, 0.4621], ["N", 0.381, 0.7064, 0.5108], ["Lu", 0.275, 0.5517, 0.9681], ["Lu", 0.0849, 0.0011, 0.0854], ["In", 0.0519, 0.2304, 0.5148], ["Lu", 0.1128, 0.9059, 0.73], ["O", 0.1911, 0.7736, 0.6532], ["Lu", 0.5567, 0.6776, 0.9025], ["O", 0.2439, 0.9169, 0.4632], ["O", 0.9052, 0.4245, 0.119], ["N", 0.3204, 0.1965, 0.327], ["O", 0.101, 0.3646, 0.2643], ["In", 0.0636, 0.7331, 0.9983], ["In", 0.1968, 0.7379, 0.4862], ["O", 0.8317, 0.9355, 0.3285], ["In", 0.881, 0.4176, 0.5981], ["O", 0.2477, 0.9526, 0.0381], ["O", 0.4824, 0.775, 0.0295], ["N", 0.1381, 0.3046, 0.8054], ["O", 0.255, 0.41, 0.0828], ["N", 0.0217, 0.1378, 0.3708], ["N", 0.0732, 0.5551, 0.9648], ["O", 0.2016, 0.6665, 0.3252], ["Lu", 0.0826, 0.9613, 0.415], ["O", 0.1628, 0.7809, 0.8585], ["In", 0.6084, 0.2238, 0.1377], ["In", 0.3535, 0.3451, 0.2287], ["In", 0.6814, 0.4143, 0.9345], ["In", 0.5305, 0.5329, 0.1282], ["N", 0.7088, 0.2457, 0.9913], ["O", 0.355, 0.2097, 0.8777], ["In", 0.8453, 0.1111, 0.332], ["In", 0.8622, 0.2427, 0.0911], ["O", 0.9164, 0.7256, 0.1339], ["In", 0.5677, 0.9247, 0.0554], ["O", 0.0675, 0.9034, 0.2316], ["In", 0.4196, 0.5722, 0.4102], ["O", 0.0335, 0.0092, 0.5915], ["O", 0.5698, 0.4928, 0.4553], ["O", 0.8226, 0.4858, 0.8678], ["In", 0.8624, 0.0557, 0.6271], ["Lu", 0.8982, 0.402, 0.3116], ["O", 0.3172, 0.4343, 0.3796], ["In", 0.3562, 0.0908, 0.023], ["O", 0.7629, 0.5291, 0.2822], ["N", 0.7656, 0.2506, 0.2491], ["Lu", 0.6358, 0.3437, 0.3662], ["O", 0.7636, 0.1102, 0.4949], ["O", 0.9762, 0.8903, 0.9859], ["Lu", 0.4375, 0.9821, 0.7534], ["O", 0.6801, 0.8549, 0.1719], ["In", 0.7232, 0.5833, 0.4421], ["O", 0.7837, 0.3888, 0.4515], ["O", 0.7109, 0.7455, 0.8208], ["O", 0.5976, 0.1079, 0.7538], ["In", 0.4862, 0.257, 0.7563], ["In", 0.8596, 0.822, 0.5018], ["In", 0.3705, 0.2682, 0.4933], ["N", 0.7909, 0.8916, 0.6496], ["N", 0.5052, 0.0822, 0.1277], ["O", 0.2669, 0.5618, 0.7826], ["Lu", 0.9857, 0.431, 0.88], ["O", 0.9139, 0.0755, 0.1342], ["N", 0.2091, 0.2701, 0.5752], ["N", 0.5399, 0.9922, 0.4034], ["O", 0.5432, 0.2339, 0.4629], ["In", 0.078, 0.4807, 0.1302]]}, "run_times": ["r²SCAN and HSE06 on the channel's crystal in our DFT code (4 atoms): 11 s on 16 vCPUs (Intel Xeon).", "melt, quench and vibrations of the glass with PET-MAD, 6 runs (115 atoms): 1,849 to 3,394 s each on 4 vCPUs (AMD EPYC).", "r²SCAN relaxation of the glass in our DFT code, 6 runs (115 atoms): 380 to 664 s each on 16 vCPUs (AMD EPYC, Intel Xeon).", "levels of the glass in our DFT code, once with HSE06 and twice with dielectric-dependent PBE0, 6 runs (115 atoms): 629 to 1,023 s each on 16 vCPUs (AMD EPYC, Intel Xeon).", "melt and quench of the insulator on the channel with PET-MAD, 10 runs (298 atoms): 727 to 1,583 s each on 16 vCPUs (AMD EPYC, Intel Xeon).", "r²SCAN relaxation of the stack in our DFT code, 10 runs (388 atoms): 654 to 1,577 s each on 16 vCPUs (AMD EPYC, Intel Xeon)."]}